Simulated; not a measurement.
{"formula": "Sr2LaNp3N8", "space_group": "Cm", "property": "relaxed structure and formation energy", "method": {"name": "r²SCAN", "program": "dft", "known_error": "On compounds of Pa to Cm in our tests, with or without rVV10, it missed over 50 measured formation enthalpies by 0.07 to 0.08 eV per atom and 147 volumes by 2.2% on average."}, "notes": ["A learned potential took the relaxation's first steps, and DFT finished it. No distortion of lower symmetry was looked for, except any that an order of spins or orbitals brings, so the crystal may be unstable against one.", "The values with spin–orbit coupling rest on a further run, with no atom moved and the spins started along c. All the others leave it out. With Pa to Cm we haven't tested the coupling's effect on the formation energy against measurement, and it can differ much between functionals and between programs.", "The hull is built from a list of measured and predicted phases of these elements, in the same method. Most of those were relaxed by a learned potential and then loosely by DFT, which in a few left the potential's cell as it was.", "In our tests the cohesive energies of Th to Cm missed by up to 1 eV per atom.", "A label such as Sr1 counts that element's sites, in the structure's order.", "Our list of phases has no other structure of this formula, so none was compared.", "A partly filled 5f shell has several states in r²SCAN, and a calculation can end in one that is up to 0.1 eV per atom above the lowest, with another gap and another ranking of the magnetic orders. In our tests, r²SCAN's volumes for metals with moments on uranium, plutonium or americium ran from 6% too small to 15% too large. An order of the 5f electrons can distort a crystal far more here than it really does: in our tests it strained a cubic one by 3.5%.", "The moments on neptunium are the spins alone, without the orbital moment, which opposes the spin and is usually as large or larger. The real moments on neptunium, and their order, may be quite different, and in many such metals they vanish.", "Neptunium has no stable isotope, so this crystal is radioactive.", "r²SCAN can give a metal moments that are too large, or that the real one lacks, and can choose the wrong order."], "caution": "Some of these results are doubtful; see the notes after them.", "structure": {"cell": {"a": 11.931, "b": 7.078, "c": 7.159, "beta": 125.61}, "sites": [["Sr", "2a", 0, 0, 0], ["Sr", "2a", 0.377, 0, 0.1413], ["La", "2a", 0.6053, 0, 0.8157], ["Np", "2a", 0.9967, 0, 0.4939], ["Np", "4b", 0.247, 0.2489, 0.4972], ["N", "2a", 0.2118, 0, 0.6851], ["N", "2a", 0.2559, 0, 0.3314], ["N", "2a", 0.7432, 0, 0.6818], ["N", "2a", 0.7805, 0, 0.2991], ["N", "4b", 0.0353, 0.2175, 0.317], ["N", "4b", 0.4639, 0.2802, 0.6861]], "relaxed_in": "r²SCAN", "before_relaxation": {"source": "a calculated one from the Alexandria database", "space_group": "R3m", "cell": {"a": 6.972, "c": 17.566}, "sites": [["Sr", "3a", 0, 0, 0], ["Sr", "3a", 0, 0, 0.3802], ["La", "3a", 0, 0, 0.6079], ["Np", "9b", 0.1674, 0.8326, 0.8324], ["N", "3a", 0, 0, 0.2269], ["N", "3a", 0, 0, 0.7694], ["N", "9b", 0.1435, 0.8565, 0.1069], ["N", "9b", 0.1861, 0.8139, 0.5618]]}}, "values": {"formation_energy_eV_per_atom": -1.334, "energy_above_hull_meV_per_atom": 62, "cohesive_energy_eV_per_atom": 5.54, "band_gap_eV": 0.0, "states_at_fermi_level_per_eV_per_atom": 0.07, "unenhanced_sommerfeld_coefficient_mJ_per_K2_per_mol_of_atoms": 0.17, "density_g_per_cm3": 7.69, "volume_Å3_per_atom": 17.55, "magnetic_order": "ferrimagnetic", "kind_of_order_is_decided_in_this_method": false, "net_moment_μB_per_formula_unit": 2.0, "formation_energy_with_spin_orbit_eV_per_atom": -1.377, "band_gap_with_spin_orbit_eV": 0.0, "states_at_fermi_level_with_spin_orbit_per_eV_per_atom": 0.1, "dimensions_of_bonding": 3, "is_polar": true, "nearest_neighbours_Å": {"Np–N": 2.07, "La–N": 2.34, "Sr–N": 2.5}, "neighbours": {"Sr1": "6 N at 2.54 to 2.57 Å", "Sr2": "4 N (1 at 2.50, 2 at 2.53 and 1 at 2.66 Å) [SrN₄ tetrahedron, angles 103 to 115°]", "La": "4 N (1 at 2.34, 2 at 2.41 and 1 at 2.81 Å) [LaN₄ tetrahedron, uneven bonds; 1 more N at 3.54 Å]", "Np1": "6 N at 2.09 to 2.26 Å and 4 Np (2 at 3.46 and 2 at 3.48 Å) [NpN₆ octahedron, angles 78 to 102°]", "Np2": "6 N at 2.07 to 2.45 Å, 4 Np at 3.46 to 3.55 Å and 2 Sr at 3.50 and 3.55 Å [NpN₆ octahedron, uneven bonds, angles 74 to 106°]", "N1": "3 Np (1 at 2.09 and 2 at 2.40 Å) and 1 Sr at 2.66 Å", "N2 and N5": "2 Np at 2.07 to 2.21 Å (108 to 109° apart) and 2 Sr at 2.50 to 2.57 Å", "N3 and N6": "2 Np at 2.12 to 2.26 Å, 1 La at 2.34 to 2.41 Å and 1 Sr at 2.54 to 2.56 Å", "N4": "3 Np (1 at 2.10 and 2 at 2.45 Å) and 1 La at 2.81 Å"}, "shortest_distances_of_other_pairs_Å": {"La–Np": 3.9, "Sr–La": 3.93, "Sr–Sr": 4.0}, "lowest_mixture_of_other_formulas": [{"formula": "Sr2Np2N5", "space_group": "Ima2", "share_of_atoms": 0.643, "formation_energy_eV_per_atom": -1.306, "structure_is_from": "Alexandria"}, {"formula": "LaNpN3", "space_group": "Pnma", "share_of_atoms": 0.357, "formation_energy_eV_per_atom": -1.557, "structure_is_by_analogy": true}], "energy_above_that_mixture_meV_per_atom": 62}, "notes_on_the_results": {"notes": ["The states at the Fermi level are averaged over about 0.1 eV. Its bands overlap so little that this average may be what gives it most of them, so they and the Sommerfeld coefficient are only rough.", "The crystal's relaxation began in space group R3m with 14 atoms in the primitive cell, and didn't keep that symmetry.", "Through its 6 N, Sr1 shares edges with 6 Np, and corners with 3 Sr (Sr–N–Sr 105 to 110°) and 3 La. Through its 4 N, Sr2 shares corners with 3 Sr (Sr–N–Sr 105 to 110°) and 9 Np. Through its 4 N, La shares corners with 3 Sr and 9 Np. Through its 6 N, each Np shares edges with 2 Sr and 4 Np, and corners with 3 Sr and 3 La.", "The formation energy is relative to fcc Sr (ferromagnetic in r²SCAN, unlike the real metal; the moments lower that metal by about 8 meV per Sr atom), double hcp La, α-Np and N₂ molecules.", "The magnetic order is undecided, since the lowest states are too close to rank with confidence.", "Any gap is under 0.05 eV, as the valence and conduction bands touch or nearly do. DFT can miss strong correlation in the 5f bands of neptunium, so the real states at the Fermi level may be quite different.", "With spin–orbit coupling any gap is at most 0.05 eV.", "Its bands, in r²SCAN, touch or overlap only slightly, and that functional can close a real gap."]}, "run_times": {"relaxation_and_ground_state": ["The learned potential PET-OMat, first guess at the structure, which DFT may not use (14 atoms): 14 s on 4 vCPUs (AMD EPYC).", "r²SCAN single point, 2 runs (14 atoms): 65 s (6×6×6 k-mesh, light settings) and 93 s (50 k-points, spin-polarised) on 4 vCPUs (Intel Xeon).", "r²SCAN single point, 23 runs (spin-polarised): from 27 s (14 atoms, 50 k-points) to 9.7 min (28 atoms, 108 k-points, light settings) on 16 vCPUs, summing to 86 min.", "r²SCAN relaxation, 10 runs (spin-polarised): from 93 s (14 atoms, 72 k-points, 9 steps) to 16 min (14 atoms, 72 k-points, 30 steps) on 16 vCPUs, summing to 82 min.", "r²SCAN single point with band energies, 4 runs (14 atoms, 8×8×8 k-mesh, spin-polarised): from 1.9 min (bands at 11 k-points) to 6.2 min (bands at 272 k-points) on 16 vCPUs, summing to 18 min.", "r²SCAN single point with density of states (14 atoms, 75 k-points, 600-point k-mesh for the density of states, spin-polarised): 1.8 min on 16 vCPUs (Intel Xeon).", "r²SCAN+SOC single point with density of states (14 atoms, 75 k-points, 600-point k-mesh for the density of states): 16 min on 16 vCPUs (Intel Xeon).", "r²SCAN+SOC single point with band energies (14 atoms, 75 k-points, bands at 14 k-points): 6.3 min on 16 vCPUs (Intel Xeon).", "Together these used 56 vCPU-hours."]}}